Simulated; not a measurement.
{"film": "amorphous Ga–Zn oxide (Ga:Zn = 5:1)", "defect": "one H in an oxygen vacancy", "method": "Plane-wave PAW DFT in VASP 6.6.1, with the potentials In_d, Ga_d_GW, Zn, O and H, at 450 eV, in a periodic amorphous cell of about 72 metal atoms, made self-consistent at the one k-point (¼, ¼, ¼). Each run begins with a rough one in PBEsol, which in a charged cell gives a BRMIX warning, as it starts from neutral atoms. Every run is a single point at a structure that r²SCAN relaxed in our DFT code, in a cell that a learned potential had quenched. A defect's structure is a minimum from a search about one site. It needn't be the lowest there, nor its charge the stable one. The cell has one defect for about 100 O, and a uniform background cancels any charge. Its O are matched to the perfect film's by the least movement, which also names any vacant site, and a distance from the defect is from the nearest of that site and its H. r²SCAN and LAK are meta-GGAs, and HSE06 is a screened hybrid. A quadrupole coupling, as NMR sees it, is C_Q = eQV_zz/h, where V_zz is the largest principal value in size of the electric field gradient at the nucleus, with the atoms at rest and no spin. η is that tensor's asymmetry, from 0 to 1, and near 1 the sign of C_Q means little. Q is 2.85783 for ²H, −25.58 for ¹⁷O, 772 for ¹¹⁵In, 107 for ⁷¹Ga and 122 for ⁶⁷Zn, in mb (Pyykkö, Mol. Phys. 116, 1328, 2018), the last good to 8%. The cores are frozen, so their polarisation is left out. The atoms described are any H, any hydroxyl's O, the nearest metal to any H on metal and, where electrons are trapped, the nearby metal or pair of metals whose spheres gain most s electrons in r²SCAN. Beside an H, those must also match the metals that hold the electrons in our DFT code. If that leaves no O or no metal, the most changed one is added, which is that within 4 Å whose 1s level the defect moves most, up or down. In, Ga and Zn count as bonded to O within 2.65, 2.35 and 2.5 Å, and to H within 2.45, 2.2 and 2.25, and H to O within 1.3.", "film's_making": "The film is modelled by 8 cubic, periodic and stoichiometric cells of 174 atoms, with no surface and no hydrogen of their own. A learned potential cooled each from a melt, at 10 K/ps from 1,900 to 700 K, at no pressure. r²SCAN relaxed the cells to zero pressure, though a cube keeps a shear stress of about 1 GPa, and aged them: it put a vacancy (neutral, and +2) or a proton at each O, or a hydride beside each metal atom, relaxed, undid that and relaxed again, and kept any form that was over 0.04 eV lower with no O–O or metal–metal bond. A wider search can still find lower ones. A sputtered or ALD film isn't made so, and its structure may differ.", "known_errors": "Against PySCF's r²SCAN with all electrons in 11 small molecules, the gradients at In, Ga and Zn were on average 10 to 12% too small with the usual potentials, and 2 to 4% with semicore ones, which free the next s and p shells. With either they were about 4% too small at O, and 3% too large at H. In four cells of amorphous InGaZnO₄, semicore potentials raised In's by 10%, Ga's by 9% and Zn's by 4%. No value here is corrected for that. In five defects' cells with the usual potentials, a cutoff of 600 eV or four k-points moved an element's in r²SCAN by under 1% on average. No larger cell was tried, and no second code has repeated a film.", "lab_check": "Against seven measured couplings of Zn, Ga and O in crystalline oxides and hydroxides, r²SCAN's median miss was 20%, which misses our bar of 15%, LAK's 20% and HSE06's 18%. r²SCAN's were 20 to 26% too small at three Ga, 43% at the one Zn, and up to 17% too large at three O. With semicore potentials, which we tried afterwards, its median miss was 18%. We found none at In or H, or in a film.", "series": "Quadrupole couplings: single H atoms in oxygen vacancies in amorphous Ga–Zn oxide (Ga:Zn = 5:1)", "cell": {"name": "cell 1, site 151, from a later search", "atoms_with_no_defect": "Ga60 Zn12 O102", "side_Å": 12.77, "film's_density_g/cm³": 5.2}, "charge": "−1", "hydrogen_is": "H on metal", "metals_about_the_vacant_site_in_the_perfect_film": "Ga2Zn2", "atoms_within_4_Å_of_the_defect_or_described_below,_by_their_numbers_in_this_cell,_xyz_in_Å": "the vacant site: -0.75 -0.37 0.87; H 173: 0.00 0.00 0.00; Zn 62: -0.13 -0.86 2.21; Ga 29: -0.67 -0.97 -1.12; Ga 48: -2.44 -0.67 1.34; Ga 39: 0.42 1.43 -1.45; Zn 69: -0.85 1.77 1.48; O 88: -2.46 -0.97 -0.55; O 99: 1.03 -0.22 -2.09; O 92: -1.06 2.08 -0.47; O 156: 0.55 1.06 2.62; O 143: -0.13 -2.73 -0.86; O 141: 1.33 -2.10 1.98; O 111: 1.84 2.41 -0.87; O 157: -3.08 -2.47 1.53; O 146: -1.43 -0.67 -2.82; O 154: -1.83 1.65 3.20; O 87: -3.79 0.67 1.48; Ga 3: 1.09 -3.08 0.48; Ga 38: 2.31 -1.49 -2.19; O 73: 2.57 -2.33 -0.56; O 167: 0.14 -0.98 4.22; Ga 35: -0.71 0.71 4.31; O 150: 3.09 0.40 1.96; O 144: 0.07 1.97 -3.26; O 129: -0.50 -4.15 1.88", "about_this_form": ["A wider search in r²SCAN has since found a lower form at this site and charge.", "Its H is bonded as at charge +1, and metals nearby trap the two further electrons. Except in Ga-rich films with no In, such forms nearly always lie over their site's form at +1 in HSE06, even with the Fermi level at the conduction edge."], "nuclei": [{"nucleus": "²H of atom 173", "is": "an H on metal", "neighbours_(and_how_many_O_each_metal_has)": "Ga at 1.63 Å (4 O), Ga at 2.08 Å (4 O); nearest O at 2.34 and 2.38 Å", "C_Q_MHz": {"r²SCAN": 0.053, "LAK": 0.055, "HSE06": 0.054}, "η": {"r²SCAN": 0.39, "LAK": 0.39, "HSE06": 0.42}}, {"nucleus": "¹⁷O of atom 154", "is": "the most changed O within 4 Å", "neighbours_(and_how_many_O_each_metal_has)": "Ga at 1.81 Å (5 O), Ga at 1.83 Å (5 O), Zn at 1.99 Å (4 O)", "from_the_defect_Å": 3.27, "in_the_perfect_film": "Ga at 1.87 Å (5 O), Ga at 1.88 Å (5 O), Zn at 2.10 Å (5 O), Ga at 2.18 Å (5 O)", "moved_from_there_Å": 0.87, "in_the_perfect_film_in_r²SCAN": {"C_Q_MHz": 2.58, "η": 0.45}, "C_Q_MHz": {"r²SCAN": 4.67, "LAK": 4.36, "HSE06": 4.84}, "η": {"r²SCAN": 0.52, "LAK": 0.56, "HSE06": 0.53}}, {"nucleus": "⁷¹Ga of atom 29", "is": "the nearest metal to an H on metal", "neighbours": "O at 1.87, 1.88, 1.89 and 2.09 Å; H at 1.63 Å; nearest metal Ga at 2.65 Å", "from_the_defect_Å": 1.63, "in_the_perfect_film": "O at 1.87, 1.92, 1.92, 1.93 and 1.94 Å; nearest metal Ga at 2.90 Å", "moved_from_there_Å": 0.28, "in_the_perfect_film_in_r²SCAN": {"C_Q_MHz": 12.0, "η": 0.4}, "C_Q_MHz": {"r²SCAN": -11.8, "LAK": -12.0, "HSE06": -12.2}, "η": {"r²SCAN": 0.57, "LAK": 0.55, "HSE06": 0.56}}, {"nucleus": "⁷¹Ga of atom 48", "is": "a metal with a share of the trapped electrons", "neighbours": "O at 1.91, 1.91 and 1.92 Å; nearest metal Zn at 2.48 Å", "from_the_defect_Å": 1.78, "in_the_perfect_film": "O at 1.83, 1.87, 1.90, 2.00 and 2.18 Å; nearest metal Zn at 2.88 Å", "moved_from_there_Å": 0.2, "s_electrons_gained_in_r²SCAN": 0.16, "in_the_perfect_film_in_r²SCAN": {"C_Q_MHz": 23.1, "η": 0.83}, "C_Q_MHz": {"r²SCAN": -24.0, "LAK": -25.4, "HSE06": -25.0}, "η": {"r²SCAN": 0.83, "LAK": 0.78, "HSE06": 0.8}}, {"nucleus": "⁶⁷Zn of atom 62", "is": "a metal with a share of the trapped electrons", "neighbours": "O at 1.93, 2.03 and 2.07 Å; nearest metal Ga at 2.48 Å", "from_the_defect_Å": 1.55, "in_the_perfect_film": "O at 1.88, 1.97, 1.99 and 2.01 Å; nearest metal Ga at 2.81 Å", "moved_from_there_Å": 0.81, "s_electrons_gained_in_r²SCAN": 0.07, "in_the_perfect_film_in_r²SCAN": {"C_Q_MHz": -29.5, "η": 0.9}, "C_Q_MHz": {"r²SCAN": -20.5, "LAK": -21.6, "HSE06": -22.0}, "η": {"r²SCAN": 0.81, "LAK": 0.8, "HSE06": 0.79}}], "other_atoms_within_4_Å": {"columns": "the atom (and its neighbours), its distance from the defect in Å, C_Q in MHz in the perfect film in r²SCAN, the same here in r²SCAN, LAK and HSE06, and η here in r²SCAN", "rows": ["Ga 39 (4 O and 1 H, was 4 O) 2.08 7.5 14.7 14.8 15.2 0.64", "Zn 69 (4 O, was 5 O) 2.23 27.8 -20.0 -20.3 -20.9 0.46", "O 88 (Ga3, was Ga4) 2.30 1.60 4.36 4.08 4.51 0.62", "O 99 (Ga3) 2.34 6.11 -5.69 -5.39 -5.90 0.73", "O 92 (Ga2Zn) 2.38 5.28 5.68 5.37 5.81 0.43", "O 156 (Ga2Zn2) 2.61 -2.10 3.69 3.56 3.77 0.87", "O 143 (Ga3) 2.87 5.81 5.75 5.43 5.89 0.17", "O 141 (GaZn3) 2.92 3.68 4.01 3.78 4.11 0.61", "O 111 (Ga3) 3.16 4.85 5.00 4.68 5.17 0.34", "O 157 (Ga3) 3.20 6.18 5.66 5.29 5.84 0.12", "O 146 (Ga3) 3.23 4.25 -3.77 -3.55 3.94 0.97", "O 87 (Ga3) 3.27 -5.42 -5.54 -5.19 -5.74 0.73", "Ga 3 (4 O, was 5 O) 3.30 -19.2 -21.1 -21.4 -21.9 0.80", "Ga 38 (4 O) 3.51 -12.8 15.5 15.6 16.1 0.11", "O 73 (Ga3) 3.52 5.85 5.60 5.29 5.75 0.62", "O 167 (Ga2Zn) 3.52 3.04 -2.45 -2.34 -2.57 0.82", "Ga 35 (5 O) 3.61 14.9 20.0 20.4 20.7 0.74", "O 150 (Ga2Zn) 3.68 4.55 5.37 5.01 5.53 0.16", "O 144 (Ga3) 3.81 5.62 5.64 5.30 5.80 0.50", "O 129 (Ga2, was Ga3) 3.92 5.89 -5.53 -5.16 -5.80 0.93"]}, "run_times": ["r²SCAN ground state, with core levels and field gradients, in VASP, 2 runs (174 atoms): 551 to 695 s each on 16 vCPUs (AMD EPYC, Intel Xeon).", "LAK ground state, with core levels and field gradients, in VASP (174 atoms): 681 s on 16 vCPUs (AMD EPYC).", "HSE06 ground state, with core levels and field gradients, in VASP (174 atoms): 3,159 s on 16 vCPUs (Intel Xeon)."]}